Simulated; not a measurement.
{"material": "amorphous Ta₀.₆Ge₀.₄O₂.₃ on Ge₇Sn", "family": "amorphous insulators on silicon, germanium and other cubic channels", "design": {"channel": "Ge7Sn", "host": "Ta", "guest": "Ge", "share": 0.4, "nitrogen": 0}, "what": "one periodic stack of amorphous Ta₀.₆Ge₀.₄O₂.₃ and Ge₇Sn(001), with two interfaces", "formula": "Sn12Ta24Ge92O108", "method": "A stack is periodic, with two abrupt interfaces on Ge₇Sn(001), and has no native oxide, interlayer, hydrogen or fixed charge. The insulator has just enough extra anions to take the electrons of the faces' cut bonds. The channel is an unstrained, ordered cell of eight atoms, and not a random alloy. The insulator was melted and quenched between the faces by the learned potential PET-MAD, with every mass set to 25 u, under restraints that keep the channel whole, its back bonds free of anions, the anions apart and the film unpolarised. Then r²SCAN relaxed it for up to about eight steps at one k-point, with the channel's inner planes held, and lined up the two sides by the potentials at their atoms. The insulator's edges are medians over 6 cells of the glass alone, which PET-MAD quenched and r²SCAN relaxed. They are from PBE0 with 1/ε∞ of exact exchange, in one snapshot of PET-MAD's zero-point and 300 K vibrations. The channel's edges are HSE06's at r²SCAN's lattice, with the valence edge raised as spin–orbit coupling raises r²SCAN's. The code is our DFT code, but for the channel's lattice and spin–orbit shift and the glass's ε∞, which are VASP's.", "check_against_measurements": {"summary": "This method failed its check, against internal photoemission from one group on 12 channels and photoemission from seven groups on silicon. Between channels, a change in the insulator's conduction edge over the channel's valence edge was 0.68 eV off (root mean square), where 0.5 was allowed and predicting no change gives 0.70. A change of insulator was 0.69 eV off for electrons, against 0.64, and 0.87 for holes, against 0.92. Without silica, both were about twice as far off as predicting no change. Against internal photoemission, the conduction edges of insulators other than silica lay 0.5 eV too low on silicon, on average, and 0.5 eV too high on germanium. Barriers for holes were 0.7 eV too high on average, and Al₂O₃'s and HfO₂'s on silicon 0.9 to 2.3 eV too high. Nine of the alloy channels weren't compared, SiGe among them. The channel's gap, which the barrier for electrons subtracts, is unchecked, as are the density, the permittivity and the bonds.", "properties": {}}, "caveats": ["The potential feels no long-range field, and it sets where the ions near the interface end up, and so the interface's dipole. Melting eight pairs again in r²SCAN moved their mean barriers by up to 0.7 eV, and the standard errors leave that out.", "A stack has a gap if r²SCAN gives it over 0.3 eV at its one k-point. The others are averaged in, and the mean is unsound if they are the majority.", "By our own rule, a cell is partly crystallised if its cations' strongest Bragg peak is over half a perfect crystal's. Glassy ones have 0.15 to 0.4 of it, and some lie between.", "The hybrid's gaps of these glasses can miss those of real films by about 2 eV either way. Silica's is 9.9 eV against a measured 8.9 (Afanas'ev and Stesmans, 2000)."], "caution": "Some of these results are doubtful; see the notes after them.", "this_stack": {"electron_barrier_ev": 2.129, "hole_barrier_ev": 4.11, "r2scan_gap_at_one_k_point_ev": 0.7}, "mean_of_all_stacks": {"electron_barrier_ev": 2.188, "hole_barrier_ev": 4.051, "percent_with_a_gap": 90.0}, "partly_crystallised": false, "strongest_bragg_peak_of_the_cations": 0.282, "mean_atom_of_the_channel_faces": {"bonds_to_insulator_anions": 2.188, "bonds_to_insulator_cations": 0.0, "bonds_along_the_face": 0.0, "share_with_under_four_bonds": 0.0}, "largest_force_left_ev_angstrom": 0.376, "quench_ps": 13.8, "structure_from_learned_potential": {"lattice_angstrom": [[11.592, 0.0, 0.0], [0.0, 11.592, 0.0], [0.0, 0.0, 33.582]], "sites_fractional": [["Ge", 0.0389, 0.023, 0.4391], ["Ge", 0.2349, 0.2282, 0.4319], ["Ge", 0.9615, 0.4275, 0.4333], ["Ge", 0.1893, 0.752, 0.445], ["Ge", 0.5551, 0.022, 0.4335], ["Ge", 0.7008, 0.2762, 0.4364], ["Ge", 0.5145, 0.5288, 0.4392], ["Ge", 0.7507, 0.7007, 0.4475], ["Ge", 0.1246, 0.3632, 0.3898], ["Sn", 0.3868, 0.1136, 0.391], ["Ge", 0.1182, 0.8775, 0.3904], ["Sn", 0.3536, 0.6415, 0.399], ["Ge", 0.6044, 0.3914, 0.3863], ["Sn", 0.8899, 0.1277, 0.3923], ["Ge", 0.6435, 0.8598, 0.3935], ["Sn", 0.8774, 0.6098, 0.3915], ["Ge", 0.0068, 0.2533, 0.3433], ["Ge", 0.2473, 0.9936, 0.3462], ["Ge", 0.9996, 0.7526, 0.3466], ["Ge", 0.2462, 0.4996, 0.3493], ["Ge", 0.497, 0.2533, 0.3446], ["Ge", 0.7453, 0.9965, 0.3479], ["Ge", 0.4987, 0.7571, 0.3493], ["Ge", 0.7443, 0.4965, 0.3444], ["Ge", 0.125, 0.125, 0.3035], ["Ge", 0.375, 0.375, 0.3035], ["Ge", 0.125, 0.625, 0.3035], ["Ge", 0.375, 0.875, 0.3035], ["Ge", 0.625, 0.125, 0.3035], ["Ge", 0.875, 0.375, 0.3035], ["Ge", 0.625, 0.625, 0.3035], ["Ge", 0.875, 0.875, 0.3035], ["Ge", 0.0041, 0.9959, 0.2617], ["Ge", 0.2459, 0.2541, 0.2617], ["Ge", 0.0041, 0.4959, 0.2617], ["Ge", 0.2459, 0.7541, 0.2617], ["Ge", 0.5041, 0.9959, 0.2617], ["Ge", 0.7459, 0.2541, 0.2617], ["Ge", 0.5041, 0.4959, 0.2617], ["Ge", 0.7459, 0.7541, 0.2617], ["Ge", 0.125, 0.375, 0.2172], ["Sn", 0.375, 0.125, 0.2172], ["Ge", 0.125, 0.875, 0.2172], ["Sn", 0.375, 0.625, 0.2172], ["Ge", 0.625, 0.375, 0.2172], ["Sn", 0.875, 0.125, 0.2172], ["Ge", 0.625, 0.875, 0.2172], ["Sn", 0.875, 0.625, 0.2172], ["Ge", 0.0041, 0.2541, 0.1726], ["Ge", 0.2459, 0.9959, 0.1726], ["Ge", 0.0041, 0.7541, 0.1726], ["Ge", 0.2459, 0.4959, 0.1726], ["Ge", 0.5041, 0.2541, 0.1726], ["Ge", 0.7459, 0.9959, 0.1726], ["Ge", 0.5041, 0.7541, 0.1726], ["Ge", 0.7459, 0.4959, 0.1726], ["Ge", 0.125, 0.125, 0.1309], ["Ge", 0.375, 0.375, 0.1309], ["Ge", 0.125, 0.625, 0.1309], ["Ge", 0.375, 0.875, 0.1309], ["Ge", 0.625, 0.125, 0.1309], ["Ge", 0.875, 0.375, 0.1309], ["Ge", 0.625, 0.625, 0.1309], ["Ge", 0.875, 0.875, 0.1309], ["Ge", 0.0038, 0.9918, 0.0888], ["Ge", 0.2501, 0.2552, 0.0896], ["Ge", 0.0089, 0.4882, 0.0895], ["Ge", 0.2487, 0.7511, 0.0891], ["Ge", 0.5047, 0.993, 0.0885], ["Ge", 0.7511, 0.2495, 0.0914], ["Ge", 0.5084, 0.4913, 0.0881], ["Ge", 0.7476, 0.7519, 0.087], ["Ge", 0.1379, 0.3796, 0.0445], ["Sn", 0.3893, 0.1379, 0.0451], ["Ge", 0.1311, 0.8748, 0.0458], ["Sn", 0.3657, 0.6127, 0.0429], ["Ge", 0.6628, 0.3933, 0.0492], ["Sn", 0.8642, 0.1115, 0.0446], ["Ge", 0.6203, 0.8695, 0.0428], ["Sn", 0.871, 0.6056, 0.0445], ["Ge", 0.0261, 0.2274, 0.0097], ["Ge", 0.2299, 0.0279, 0.0052], ["Ge", 0.0335, 0.7269, 0.004], ["Ge", 0.2262, 0.5158, 0.9853], ["Ge", 0.5512, 0.2574, 0.0079], ["Ge", 0.7072, 0.0174, 0.9965], ["Ge", 0.4917, 0.7518, 0.9977], ["Ge", 0.7771, 0.561, 0.9755], ["O", 0.8688, 0.7298, 0.7253], ["O", 0.0588, 0.7462, 0.7736], ["O", 0.3517, 0.9398, 0.5476], ["O", 0.5724, 0.5877, 0.8925], ["O", 0.8772, 0.5414, 0.5587], ["O", 0.4818, 0.3613, 0.9771], ["O", 0.0696, 0.3965, 0.8802], ["O", 0.282, 0.994, 0.957], ["O", 0.8361, 0.9605, 0.6945], ["O", 0.9316, 0.1109, 0.5907], ["O", 0.3133, 0.7868, 0.905], ["Ta", 0.1094, 0.6472, 0.6642], ["Ta", 0.4935, 0.1757, 0.6478], ["O", 0.6852, 0.815, 0.8629], ["O", 0.3865, 0.6261, 0.5602], ["Ta", 0.3628, 0.0061, 0.7308], ["O", 0.2136, 0.0601, 0.6043], ["Ta", 0.8754, 0.0397, 0.6449], ["O", 0.1281, 0.1783, 0.7276], ["O", 0.1361, 0.1318, 0.4559], ["O", 0.7611, 0.4973, 0.845], ["O", 0.8755, 0.1289, 0.76], ["O", 0.8571, 0.282, 0.4284], ["Ta", 0.2202, 0.4437, 0.8964], ["O", 0.6424, 0.445, 0.5579], ["Ta", 0.5187, 0.4826, 0.94], ["O", 0.2083, 0.207, 0.8127], ["Ge", 0.1114, 0.0467, 0.7052], ["Ta", 0.7661, 0.3286, 0.6731], ["O", 0.5105, 0.9708, 0.8884], ["O", 0.6333, 0.2571, 0.6504], ["O", 0.7155, 0.2184, 0.545], ["Ta", 0.8315, 0.8081, 0.9328], ["Ge", 0.6249, 0.331, 0.5255], ["O", 0.8504, 0.7286, 0.8182], ["O", 0.4463, 0.7697, 0.4967], ["O", 0.2576, 0.2721, 0.8991], ["O", 0.3627, 0.6601, 0.8358], ["O", 0.1698, 0.5999, 0.8837], ["O", 0.4012, 0.2963, 0.6545], ["O", 0.5171, 0.3642, 0.8994], ["Ge", 0.3785, 0.9029, 0.4978], ["O", 0.7441, 0.71, 0.9705], ["O", 0.1183, 0.5785, 0.5417], ["O", 0.1779, 0.8179, 0.8401], ["O", 0.7826, 0.8426, 0.4656], ["O", 0.7004, 0.2782, 0.7272], ["O", 0.2791, 0.1753, 0.5366], ["O", 0.7525, 0.9417, 0.9531], ["O", 0.8338, 0.6203, 0.4821], ["O", 0.0434, 0.0661, 0.6584], ["Ta", 0.3773, 0.9259, 0.9189], ["O", 0.8077, 0.3909, 0.6222], ["O", 0.9868, 0.9721, 0.4854], ["O", 0.9056, 0.3506, 0.7202], ["Ta", 0.9709, 0.3895, 0.926], ["Ge", 0.1136, 0.1711, 0.6155], ["O", 0.9248, 0.5407, 0.7736], ["O", 0.6104, 0.6931, 0.7252], ["O", 0.8952, 0.8897, 0.8869], ["Ge", 0.8838, 0.8733, 0.5027], ["O", 0.8522, 0.1903, 0.668], ["O", 0.6392, 0.6822, 0.5447], ["Ge", 0.5433, 0.3163, 0.852], ["O", 0.0651, 0.7889, 0.6822], ["Ta", 0.2472, 0.5525, 0.5738], ["Ta", 0.8833, 0.771, 0.6695], ["O", 0.8586, 0.3263, 0.8913], ["O", 0.3537, 0.1553, 0.7527], ["O", 0.2624, 0.6007, 0.6851], ["Ta", 0.1149, 0.8832, 0.7947], ["Ge", 0.3438, 0.3019, 0.5182], ["O", 0.9043, 0.5211, 0.9474], ["O", 0.6893, 0.359, 0.4801], ["O", 0.25, 0.8765, 0.4719], ["O", 0.6654, 0.1292, 0.4466], ["O", 0.2907, 0.0259, 0.8775], ["Ta", 0.9687, 0.6025, 0.5141], ["Ta", 0.5218, 0.7446, 0.7675], ["O", 0.7177, 0.0116, 0.8389], ["Ta", 0.4023, 0.5156, 0.808], ["O", 0.6777, 0.2579, 0.8436], ["O", 0.5166, 0.8835, 0.8058], ["Ge", 0.2531, 0.71, 0.8654], ["O", 0.7959, 0.9673, 0.5327], ["O", 0.4472, 0.2035, 0.8422], ["Ta", 0.2312, 0.2806, 0.7573], ["Ge", 0.9149, 0.6895, 0.7722], ["O", 0.1016, 0.3785, 0.7682], ["Ge", 0.3274, 0.0719, 0.5701], ["O", 0.6719, 0.5771, 0.6198], ["O", 0.4907, 0.5299, 0.6741], ["O", 0.1316, 0.4347, 0.95], ["O", 0.9436, 0.6415, 0.6451], ["Ta", 0.3389, 0.4638, 0.6721], ["O", 0.3223, 0.4453, 0.8528], ["Ta", 0.8342, 0.8951, 0.8348], ["O", 0.4515, 0.1089, 0.5985], ["O", 0.989, 0.4546, 0.4835], ["O", 0.3059, 0.3155, 0.4683], ["Ta", 0.6892, 0.6362, 0.8596], ["O", 0.6194, 0.1376, 0.9812], ["O", 0.4858, 0.4932, 0.4907], ["O", 0.0291, 0.962, 0.7394], ["O", 0.726, 0.0517, 0.6143], ["Ge", 0.0031, 0.4551, 0.7403], ["O", 0.8027, 0.9015, 0.7753], ["O", 0.1492, 0.6495, 0.9811], ["O", 0.9867, 0.9561, 0.8181], ["O", 0.604, 0.6673, 0.8098], ["O", 0.5383, 0.4349, 0.8188], ["O", 0.4135, 0.6255, 0.7636], ["O", 0.7338, 0.4901, 0.692], ["O", 0.8692, 0.3222, 0.8016], ["O", 0.6791, 0.465, 0.9541], ["Ta", 0.7889, 0.0917, 0.5656], ["Ge", 0.7594, 0.4986, 0.5873], ["Ta", 0.5122, 0.6401, 0.5212], ["O", 0.0754, 0.6821, 0.469], ["O", 0.0557, 0.5275, 0.6999], ["O", 0.468, 0.0701, 0.6885], ["O", 0.3345, 0.401, 0.7783], ["O", 0.9683, 0.7948, 0.9611], ["O", 0.4778, 0.0044, 0.4798], ["O", 0.6091, 0.6439, 0.46], ["O", 0.1193, 0.1219, 0.9893], ["O", 0.2656, 0.3644, 0.7083], ["Ge", 0.8233, 0.2674, 0.7562], ["O", 0.4691, 0.8566, 0.9598], ["Ge", 0.7953, 0.3521, 0.8454], ["O", 0.9022, 0.8871, 0.6278], ["O", 0.7249, 0.7479, 0.6626], ["Ge", 0.5906, 0.9283, 0.8472], ["O", 0.805, 0.6765, 0.8985], ["O", 0.5183, 0.6201, 0.9719], ["Ta", 0.6399, 0.6062, 0.6744], ["O", 0.9447, 0.7651, 0.5306], ["O", 0.4898, 0.2687, 0.5271], ["O", 0.2447, 0.9879, 0.6926], ["O", 0.1749, 0.6563, 0.6129], ["Ge", 0.8751, 0.9894, 0.7441], ["O", 0.3313, 0.5021, 0.9391], ["O", 0.4469, 0.8689, 0.7362], ["O", 0.2444, 0.9529, 0.7713], ["O", 0.2877, 0.4144, 0.5452], ["O", 0.2716, 0.4581, 0.6218], ["Ta", 0.2946, 0.1751, 0.8577], ["O", 0.9612, 0.2744, 0.9641]]}, "structure_after_r2scan": {"lattice_angstrom": [[11.592, 0.0, 0.0], [0.0, 11.592, 0.0], [0.0, 0.0, 33.582]], "sites_fractional": [["Ge", 0.0415, 0.0214, 0.438], ["Ge", 0.2398, 0.2232, 0.43], ["Ge", 0.966, 0.4189, 0.4287], ["Ge", 0.2017, 0.7453, 0.4436], ["Ge", 0.5589, 0.0227, 0.4307], ["Ge", 0.7075, 0.2791, 0.4349], ["Ge", 0.5205, 0.5243, 0.4328], ["Ge", 0.7598, 0.702, 0.4428], ["Ge", 0.1296, 0.3567, 0.3877], ["Sn", 0.3907, 0.1115, 0.3892], ["Ge", 0.1236, 0.8747, 0.391], ["Sn", 0.358, 0.6386, 0.3961], ["Ge", 0.611, 0.386, 0.3838], ["Sn", 0.8911, 0.1203, 0.3913], ["Ge", 0.6476, 0.8555, 0.3935], ["Sn", 0.8845, 0.6033, 0.3897], ["Ge", 0.0051, 0.2496, 0.3426], ["Ge", 0.2473, 0.9922, 0.3454], ["Ge", 0.0026, 0.753, 0.3462], ["Ge", 0.2457, 0.4971, 0.3475], ["Ge", 0.4972, 0.2526, 0.343], ["Ge", 0.7447, 0.9937, 0.3472], ["Ge", 0.5018, 0.7595, 0.3482], ["Ge", 0.746, 0.4972, 0.3428], ["Ge", 0.125, 0.125, 0.3035], ["Ge", 0.375, 0.375, 0.3035], ["Ge", 0.125, 0.625, 0.3035], ["Ge", 0.375, 0.875, 0.3035], ["Ge", 0.625, 0.125, 0.3035], ["Ge", 0.875, 0.375, 0.3035], ["Ge", 0.625, 0.625, 0.3035], ["Ge", 0.875, 0.875, 0.3035], ["Ge", 0.0041, 0.9959, 0.2617], ["Ge", 0.2459, 0.2541, 0.2617], ["Ge", 0.0041, 0.4959, 0.2617], ["Ge", 0.2459, 0.7541, 0.2617], ["Ge", 0.5041, 0.9959, 0.2617], ["Ge", 0.7459, 0.2541, 0.2617], ["Ge", 0.5041, 0.4959, 0.2617], ["Ge", 0.7459, 0.7541, 0.2617], ["Ge", 0.125, 0.375, 0.2172], ["Sn", 0.375, 0.125, 0.2172], ["Ge", 0.125, 0.875, 0.2172], ["Sn", 0.375, 0.625, 0.2172], ["Ge", 0.625, 0.375, 0.2172], ["Sn", 0.875, 0.125, 0.2172], ["Ge", 0.625, 0.875, 0.2172], ["Sn", 0.875, 0.625, 0.2172], ["Ge", 0.0041, 0.2541, 0.1726], ["Ge", 0.2459, 0.9959, 0.1726], ["Ge", 0.0041, 0.7541, 0.1726], ["Ge", 0.2459, 0.4959, 0.1726], ["Ge", 0.5041, 0.2541, 0.1726], ["Ge", 0.7459, 0.9959, 0.1726], ["Ge", 0.5041, 0.7541, 0.1726], ["Ge", 0.7459, 0.4959, 0.1726], ["Ge", 0.125, 0.125, 0.1309], ["Ge", 0.375, 0.375, 0.1309], ["Ge", 0.125, 0.625, 0.1309], ["Ge", 0.375, 0.875, 0.1309], ["Ge", 0.625, 0.125, 0.1309], ["Ge", 0.875, 0.375, 0.1309], ["Ge", 0.625, 0.625, 0.1309], ["Ge", 0.875, 0.875, 0.1309], ["Ge", 0.0026, 0.9955, 0.0894], ["Ge", 0.2507, 0.2546, 0.0896], ["Ge", 0.0032, 0.4926, 0.0898], ["Ge", 0.249, 0.7521, 0.0884], ["Ge", 0.5019, 0.9958, 0.0881], ["Ge", 0.7483, 0.2532, 0.0913], ["Ge", 0.5068, 0.4924, 0.0872], ["Ge", 0.7453, 0.7556, 0.088], ["Ge", 0.1293, 0.3778, 0.047], ["Sn", 0.3921, 0.1439, 0.043], ["Ge", 0.1352, 0.8864, 0.0465], ["Sn", 0.3725, 0.6223, 0.04], ["Ge", 0.6692, 0.4039, 0.0492], ["Sn", 0.8716, 0.1227, 0.0442], ["Ge", 0.6246, 0.8763, 0.043], ["Sn", 0.8678, 0.6139, 0.0445], ["Ge", 0.0327, 0.231, 0.0068], ["Ge", 0.2354, 0.0319, 0.0034], ["Ge", 0.0269, 0.7472, 0.0071], ["Ge", 0.2077, 0.5197, 0.9975], ["Ge", 0.5603, 0.2632, 0.0096], ["Ge", 0.7149, 0.0258, 0.9989], ["Ge", 0.5075, 0.7552, 0.9969], ["Ge", 0.8002, 0.572, 0.9731], ["O", 0.8991, 0.7569, 0.7215], ["O", 0.0891, 0.7677, 0.7704], ["O", 0.3767, 0.9374, 0.5475], ["O", 0.5791, 0.6004, 0.8907], ["O", 0.8821, 0.5298, 0.5533], ["O", 0.503, 0.3663, 0.9754], ["O", 0.1035, 0.4137, 0.8821], ["O", 0.2896, 0.982, 0.9568], ["O", 0.8579, 0.9835, 0.6912], ["O", 0.963, 0.116, 0.5861], ["O", 0.3409, 0.799, 0.8982], ["Ta", 0.1331, 0.6566, 0.6568], ["Ta", 0.5106, 0.1875, 0.646], ["O", 0.6938, 0.8194, 0.8448], ["O", 0.3885, 0.6286, 0.548], ["Ta", 0.3813, 0.0207, 0.7296], ["O", 0.2339, 0.0622, 0.602], ["Ta", 0.8997, 0.058, 0.6423], ["O", 0.1521, 0.2082, 0.7246], ["O", 0.1407, 0.1284, 0.4545], ["O", 0.7777, 0.5197, 0.8408], ["O", 0.9062, 0.1512, 0.7561], ["O", 0.8632, 0.2831, 0.4268], ["Ta", 0.2549, 0.4718, 0.8986], ["O", 0.6546, 0.4008, 0.5637], ["Ta", 0.5401, 0.4886, 0.94], ["O", 0.2332, 0.2238, 0.8118], ["Ge", 0.1317, 0.0764, 0.7041], ["Ta", 0.7849, 0.3439, 0.6705], ["O", 0.5287, 0.9649, 0.8837], ["O", 0.6507, 0.2675, 0.6506], ["O", 0.7394, 0.1954, 0.5327], ["Ta", 0.8429, 0.8276, 0.9329], ["Ge", 0.6435, 0.3124, 0.5229], ["O", 0.8777, 0.7481, 0.8116], ["O", 0.4954, 0.7843, 0.4955], ["O", 0.295, 0.3005, 0.8961], ["O", 0.3471, 0.6904, 0.8217], ["O", 0.188, 0.6229, 0.8857], ["O", 0.4159, 0.3067, 0.6516], ["O", 0.5503, 0.3717, 0.8985], ["Ge", 0.3978, 0.8981, 0.4974], ["O", 0.7656, 0.7222, 0.9687], ["O", 0.1257, 0.5507, 0.5388], ["O", 0.1787, 0.8452, 0.8424], ["O", 0.797, 0.8387, 0.4652], ["O", 0.7229, 0.2934, 0.7255], ["O", 0.2957, 0.1691, 0.5334], ["O", 0.763, 0.9554, 0.954], ["O", 0.8445, 0.619, 0.4784], ["O", 0.0668, 0.0863, 0.656], ["Ta", 0.3974, 0.9327, 0.9183], ["O", 0.8189, 0.4074, 0.6205], ["O", 0.9999, 0.9661, 0.4852], ["O", 0.9276, 0.3674, 0.7165], ["Ta", 0.9965, 0.4095, 0.9242], ["Ge", 0.1368, 0.1789, 0.6098], ["O", 0.9557, 0.5607, 0.7661], ["O", 0.6279, 0.7061, 0.7226], ["O", 0.8943, 0.9029, 0.8835], ["Ge", 0.9022, 0.8603, 0.5016], ["O", 0.8757, 0.2093, 0.6633], ["O", 0.6509, 0.621, 0.5416], ["Ge", 0.57, 0.3295, 0.8502], ["O", 0.0908, 0.7983, 0.6753], ["Ta", 0.2601, 0.5463, 0.568], ["Ta", 0.909, 0.7846, 0.6648], ["O", 0.8867, 0.3532, 0.8872], ["O", 0.3749, 0.1725, 0.7505], ["O", 0.2859, 0.6207, 0.6784], ["Ta", 0.1327, 0.9056, 0.7937], ["Ge", 0.3606, 0.2945, 0.5141], ["O", 0.9287, 0.5445, 0.9434], ["O", 0.6984, 0.3648, 0.4785], ["O", 0.2671, 0.8524, 0.4766], ["O", 0.6688, 0.1324, 0.4439], ["O", 0.3177, 0.0497, 0.8805], ["Ta", 0.9772, 0.5892, 0.5092], ["Ta", 0.5236, 0.7539, 0.7604], ["O", 0.7258, 0.0248, 0.8352], ["Ta", 0.4308, 0.5439, 0.8072], ["O", 0.7063, 0.2747, 0.8405], ["O", 0.5249, 0.9039, 0.7962], ["Ge", 0.2608, 0.7295, 0.8609], ["O", 0.8197, 0.9441, 0.5363], ["O", 0.4739, 0.2152, 0.8404], ["Ta", 0.2618, 0.3025, 0.7587], ["Ge", 0.9462, 0.7086, 0.7673], ["O", 0.1279, 0.3993, 0.7647], ["Ge", 0.3493, 0.0714, 0.5681], ["O", 0.6817, 0.5845, 0.6164], ["O", 0.5113, 0.5425, 0.6711], ["O", 0.16, 0.4512, 0.9516], ["O", 0.9624, 0.6532, 0.6404], ["Ta", 0.36, 0.479, 0.6689], ["O", 0.3557, 0.4901, 0.8545], ["Ta", 0.8452, 0.9092, 0.83], ["O", 0.4698, 0.1178, 0.5968], ["O", 0.9924, 0.443, 0.4792], ["O", 0.3067, 0.3145, 0.4663], ["Ta", 0.6917, 0.6484, 0.8572], ["O", 0.6246, 0.1416, 0.9824], ["O", 0.4827, 0.4906, 0.484], ["O", 0.0509, 0.9835, 0.7361], ["O", 0.7552, 0.0654, 0.6095], ["Ge", 0.0314, 0.4691, 0.7342], ["O", 0.8122, 0.9277, 0.7705], ["O", 0.1342, 0.6517, 0.9894], ["O", 0.9975, 0.9742, 0.8135], ["O", 0.5759, 0.664, 0.8087], ["O", 0.5601, 0.4454, 0.8176], ["O", 0.423, 0.631, 0.755], ["O", 0.755, 0.5068, 0.6899], ["O", 0.8927, 0.3476, 0.7982], ["O", 0.7065, 0.4751, 0.9504], ["Ta", 0.8218, 0.0852, 0.56], ["Ge", 0.7587, 0.5026, 0.5812], ["Ta", 0.5233, 0.6316, 0.5128], ["O", 0.0907, 0.6657, 0.4658], ["O", 0.0833, 0.5302, 0.6912], ["O", 0.4878, 0.0827, 0.6872], ["O", 0.3594, 0.4166, 0.782], ["O", 0.9816, 0.8146, 0.9602], ["O", 0.4729, 0.0131, 0.4757], ["O", 0.6197, 0.6325, 0.4556], ["O", 0.1292, 0.1294, 0.9855], ["O", 0.3017, 0.3896, 0.7097], ["Ge", 0.8471, 0.2875, 0.7538], ["O", 0.4897, 0.8599, 0.9579], ["Ge", 0.8184, 0.375, 0.8422], ["O", 0.9262, 0.9033, 0.625], ["O", 0.7497, 0.7576, 0.6591], ["Ge", 0.5985, 0.9411, 0.839], ["O", 0.7973, 0.7022, 0.8953], ["O", 0.5508, 0.6258, 0.9731], ["Ta", 0.6608, 0.6192, 0.671], ["O", 0.9673, 0.7513, 0.5278], ["O", 0.5067, 0.2546, 0.5184], ["O", 0.2631, 0.0111, 0.6922], ["O", 0.191, 0.6623, 0.6046], ["Ge", 0.8962, 0.0102, 0.7413], ["O", 0.3698, 0.5167, 0.9359], ["O", 0.4487, 0.871, 0.7281], ["O", 0.2655, 0.9738, 0.7714], ["O", 0.3176, 0.405, 0.545], ["O", 0.2855, 0.4669, 0.6192], ["Ta", 0.3215, 0.194, 0.8572], ["O", 0.9785, 0.2929, 0.9617]]}, "definitions": "The barrier for holes is the channel's valence edge less the insulator's, and that for electrons is the insulator's conduction edge less the channel's. By our own rule, the glass's valence edge passes over one filled level for every 20 anions, which in oxides usually puts it 0.2 to 0.7 eV under the highest, and with nitrogen can put it further. Its conduction edge passes over up to as many empty levels that are spread over fewer than ten atoms.", "notes_on_the_results": {"caveats": ["The channel has next to no gap in this calculation, and any that the real one has would lower the barrier for electrons."]}, "run_times": ["r²SCAN and HSE06 on the channel's crystal in our DFT code (8 atoms): 55 s on 16 vCPUs (Intel Xeon).", "melt, quench and vibrations of the glass with PET-MAD, 6 runs (99 atoms): 1,919 to 2,270 s each on 4 vCPUs (AMD EPYC).", "r²SCAN relaxation of the glass in our DFT code, 6 runs (99 atoms): 188 to 647 s each on 16 vCPUs (AMD EPYC, Intel Xeon).", "levels of the glass in our DFT code, once with HSE06 and twice with dielectric-dependent PBE0, 6 runs (99 atoms): 262 to 554 s each on 16 vCPUs (AMD EPYC, Intel Xeon).", "melt and quench of the insulator on the channel with PET-MAD, 10 runs (236 atoms): 943 to 2,029 s each on 16 vCPUs (AMD EPYC).", "r²SCAN relaxation of the stack in our DFT code, 10 runs (236 atoms): 318 to 1,312 s each on 16 vCPUs (AMD EPYC, Intel Xeon)."]}